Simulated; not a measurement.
{"formula": "Y2Ag3ZnAl4", "space_group": "P-4m2", "property": "relaxed structure and formation energy", "method": {"name": "r²SCAN", "program": "dft", "known_error": "On alloys and other crystals with few anions or none in our tests, it missed measured formation enthalpies by 0.05 eV per atom and volumes by 1.5% on average. Its competing phases and elements may have used any of our builds. Put on one zero, their energies agreed within 0.13 meV per atom in nine of ten, but about one magnetic run in fifty ended in another state."}, "notes": ["A learned potential took the relaxation's first steps, and DFT finished it. No distortion of lower symmetry was looked for, except any that an order of spins or orbitals brings, so the crystal may be unstable against one.", "The hull is built from a list of measured and predicted phases of these elements, in the same method. Most of those were relaxed by a learned potential and then loosely by DFT, which in a few left the potential's cell as it was.", "In our tests the cohesive energies of 22 transition metals missed by 0.4 eV per atom on average, and a compound carries its elements' errors in proportion.", "The states at the Fermi level are averaged over about 0.1 eV.", "A label such as Ag1 counts that element's sites, in the structure's order.", "The formation energy is relative to hcp Y (ferromagnetic in r²SCAN, unlike the real metal; the moments lower that metal by about 40 meV per Y atom), fcc Ag, hcp Zn and fcc Al.", "Our list of phases has no other structure of this formula, so none was compared."], "values": {"formation_energy_eV_per_atom": -0.362, "energy_above_hull_meV_per_atom": 52, "cohesive_energy_eV_per_atom": 3.63, "band_gap_eV": 0.0, "states_at_fermi_level_per_eV_per_atom": 0.4, "unenhanced_sommerfeld_coefficient_mJ_per_K2_per_mol_of_atoms": 0.94, "density_g_per_cm3": 5.75, "volume_Å3_per_atom": 19.49, "magnetic_order": "none", "dimensions_of_bonding": 3, "is_polar": false, "nearest_neighbours_Å": {"Ag–Al": 2.48, "Zn–Al": 2.57, "Y–Al": 3.24}, "neighbours": {"Y": "8 Al (4 at 3.24 and 4 at 3.47 Å), 6 Ag (4 at 3.26 and 2 at 3.40 Å) and 2 Zn at 3.40 Å", "Ag1": "4 Al at 2.57 Å, 4 Zn at 3.00 Å and 4 Y at 3.40 Å [distorted cuboctahedron]", "Ag2": "5 Al (1 at 2.48 and 4 at 2.59 Å) and 4 Y at 3.26 Å", "Zn": "4 Al at 2.57 Å, 4 Ag at 3.00 Å and 4 Y at 3.40 Å [distorted cuboctahedron]", "Al1 and Al2": "4 Ag at 2.59 Å, 4 Al at 3.00 Å and 4 Y at 3.47 Å [distorted cuboctahedron]", "Al3": "3 Ag (1 at 2.48 and 2 at 2.57 Å), 2 Zn at 2.57 Å and 4 Y at 3.24 Å"}, "lowest_mixture_of_other_formulas": [{"formula": "Y2Ag5Al5", "space_group": "Pmmm", "share_of_atoms": 0.343, "formation_energy_eV_per_atom": -0.354, "structure_is_from": "OQMD"}, {"formula": "Y2Ag4Al3", "space_group": "C2/m", "share_of_atoms": 0.321, "formation_energy_eV_per_atom": -0.415, "structure_is_from": "our own calculations"}, {"formula": "YZn2Al2", "space_group": "I4/mmm", "share_of_atoms": 0.25, "formation_energy_eV_per_atom": -0.467, "structure_is_by_analogy": true}, {"formula": "Y3Ag2Al7", "space_group": "R-3m", "share_of_atoms": 0.086, "formation_energy_eV_per_atom": -0.5, "structure_is_by_analogy": true}], "energy_above_that_mixture_meV_per_atom": 52}, "structure": {"cell": {"a": 4.248, "c": 10.803}, "sites": [["Y", "2g", 0, 0.5, 0.246], ["Ag", "1a", 0, 0, 0], ["Ag", "2g", 0, 0.5, 0.6374], ["Zn", "1b", 0.5, 0.5, 0], ["Al", "1c", 0.5, 0.5, 0.5], ["Al", "1d", 0, 0, 0.5], ["Al", "2g", 0, 0.5, 0.8666]], "relaxed_in": "r²SCAN", "before_relaxation": {"source": "a calculated one from the Alexandria database", "space_group": "P-4m2", "cell": {"a": 4.244, "c": 11.024}, "sites": [["Y", "2g", 0, 0.5, 0.2451], ["Ag", "1a", 0, 0, 0], ["Ag", "2g", 0, 0.5, 0.6385], ["Zn", "1b", 0.5, 0.5, 0], ["Al", "1c", 0.5, 0.5, 0.5], ["Al", "1d", 0, 0, 0.5], ["Al", "2g", 0, 0.5, 0.8651]]}}, "notes_on_the_results": {"notes": ["No lower state came from starting with parallel or opposed spins."]}, "run_times": {"relaxation_and_ground_state": ["The learned potential PET-MAD, first guess at the structure, which DFT may not use (10 atoms): 12 s on 4 vCPUs (AMD EPYC).", "r²SCAN single point, 8 runs (10 atoms): from 10 s (192 k-points, light settings) to 24 s (192 k-points, spin-polarised, light settings) on 4 vCPUs (AMD EPYC), summing to 2.4 min.", "r²SCAN single point, 4 runs (20 atoms, spin-polarised, light settings): from 14 s (98 k-points) to 23 s (96 k-points) on 16 vCPUs (AMD EPYC), summing to 71 s.", "r²SCAN relaxation (10 atoms, 196 k-points, 4 steps): 25 s on 4 vCPUs (AMD EPYC).", "r²SCAN relaxation (10 atoms, 432 k-points, 4 steps): 11 s on 16 vCPUs (AMD EPYC).", "r²SCAN single point with band energies (10 atoms, 256 k-points, bands at 130 k-points): 11 s on 16 vCPUs (AMD EPYC).", "Together these used 37 vCPU-minutes."]}}